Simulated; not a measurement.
{"formula": "Sc4SnCBi", "space_group": "Cmcm", "property": "optical response and colour of a metal", "method": {"name": "r²SCAN", "program": "dft", "known_error": "In our tests on 21 metals, its reflectance near 633 nm missed the measured one by 4 percentage points in the median, but by 19 to 28 in copper, TiN and AuAl₂, and in an earlier test by 38 in VN."}, "notes": ["The spectrum is that of independent particles, without local fields or spin–orbit coupling. The free electrons' damping isn't calculated, but taken as 0.1 eV. The transitions between bands are smeared by 0.1 eV, and their lifetimes, which would smooth peaks and dips, are left out.", "A reflectance is a flat surface's at normal incidence, and the colour is that of its mirror reflection in daylight. They and ε are means over polarisations. The film is free-standing and has that mean ε, and the sunlight is AM1.5G. The sphere is far smaller than the wavelength, and a value for a range is a mean over photon energy. The dip is the lowest clear local minimum from 390 to 750 nm, and its place is only rough.", "The lowest plasmon is taken as the first energy at which ε₁ rises through zero with an ε₂ under 2, or under 5 if that zero is sharp. The strongest peak of energy loss can lie far higher. Over 8 eV ε₁ often grazes zero, so the plasmon can be many eV wide, and another zero could have counted. Its energy hasn't been tested against measurement."], "structure": {"cell": {"a": 6.339, "b": 14.974, "c": 6.341}, "sites": [["Sc", "4c", 0, 0.0962, 0.25], ["Sc", "4c", 0, 0.3997, 0.25], ["Sc", "8d", 0.25, 0.25, 0], ["Sn", "4c", 0, 0.8938, 0.25], ["C", "4c", 0, 0.249, 0.25], ["Bi", "4c", 0, 0.6025, 0.25]], "relaxed_in": "r²SCAN", "starting_structure": "a calculated one from the Alexandria database"}, "values": {"unscreened_plasma_energy_of_free_electrons_eV": 2.13, "least_unscreened_plasma_energy_over_polarisations_eV": 2.01, "polarisation_of_plasmon_and_onset": "none, as they are those of the mean ε", "lowest_plasmon_eV": 14.96, "interband_onset_eV": null, "reflectance_percent": {"450 nm": 43, "550 nm": 44, "633 nm": 45, "650 nm": 45}, "permittivity_at_633_nm": {"ε1": 9.4, "ε2": 17}, "dip_in_reflectance": {"wavelength_nm": 480, "reflectance_percent": 40}, "interband_ε2": {"0.5 eV": 18, "0.75 eV": 18, "1 eV": 20, "1.25 eV": 16, "1.5 eV": 13, "2 eV": 17, "3 eV": 13, "5 eV": 9.4}, "colour_CIELAB": {"L*": 72, "a*": 2, "b*": 3, "C*": 3}, "sunlight_absorbed_by_an_opaque_piece_percent": 55, "daylight_through_a_10_nm_film_percent": 29, "width_of_hyperbolic_range_eV": 0.0, "absorption_of_a_small_sphere_in_water_um2_per_um3": {"400 to 700 nm": 13, "700 to 1350 nm": 5.4}, "mean_interband_ε2_from_800_to_2500_nm": 17}, "ground_state": {"method": "r²SCAN", "program": "dft", "energy_above_hull_meV_per_atom": 35, "magnetic_order": "none"}, "notes_on_the_results": {"notes": ["The free electrons' plasma energy is 2.13 eV (2.2 along a, 2.0 along b and 2.2 along c). The mean ε₁ first rises through zero at 0.52 eV, but with an ε₂ of 21 that is too damped to count as a plasmon. The lowest zero that is sharp, or has little loss, is the plasmon at 14.96 eV.", "Up to 8 eV, the mean ε₂ of the transitions between bands has local peaks of 20 at 1.0 eV and 17 at 2.0 eV. It is already over 1 at 0.3 eV, the lowest energy that is looked at, so no onset is given. A clear window, in which it stays under 1 just above the plasmon, is looked for only where the plasmon lies under 5 eV.", "The absorption of a small sphere of it in water has no strong, clear peak between 0.5 and 5 eV, but rises to 56 μm² per μm³ by 5 eV. The sphere's plasmon needs ε₁ near −3.5 and a small ε₂.", "From 4.02 eV to 5.18 eV, ε₁ is negative for one polarisation and positive for another, and that is the widest of several such stretches. But to count as hyperbolic it has to be larger in size than ε₂ in both, and no such range is 0.05 eV wide. Within that stretch it comes nearest at 4.60 eV, where ε is −4.0 + 10i along a, 3.5 + 10i along b and −1.8 + 10i along c."]}, "run_times": {"this_property": ["r²SCAN single point with independent-particle optics (14 atoms, 200 k-points, 100-point k-mesh for the optics, 205 bands, k·p interpolation between the k-points): 1.9 min on 4 vCPUs (AMD EPYC)."]}}